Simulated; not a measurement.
{"formula": "Zn2Cr3O8", "space_group": "P6_3mc", "property": "lattice thermal conductivity", "of": {"temperature_K": 300}, "method": {"name": "the phonons' Boltzmann equation with three-phonon, four-phonon and isotope scattering but none by spins, and wave-like tunnelling between branches, on forces from r²SCAN+U", "program": "The DFT code, phono3py 4.13 and FourPhonon 1.3, with our own scripts for the force constants", "known_error": "In our test of r²SCAN near 300 K on 44 crystals that are bonded in three dimensions, it lay typically 13% above single crystals' measured values and 50% above polycrystals', and one in ten was off by a factor of 2. None of those was a metal or a magnet, or held hydrogen."}, "notes": ["The crystal is taken as perfectly ordered, and any mixing of its elements on one kind of site, as in a solid solution, would usually lower the conductivity, and greatly if their masses differ widely.", "The conductivity is a mean over directions, for the perfect lattice as it is at 0 K, whether or not that survives to this temperature.", "The force constants were fitted to the forces in 54 randomly displaced supercells, with Born charges found by perturbation theory with PBEsol+U, on the crystal as relaxed in that, with a U of 2.8 eV on Cr.", "The forces are those of the ferromagnetic state that was calculated, at 0 K. Heat that the spins carry is left out, and so is their scattering of phonons. That scattering would lower the lattice's part, above all where the spins are disordered. In our test at 300 K, MnF₂, MnO and MnTe, and NiO and Fe₂O₃ with a U, came out at 0.7 to 1.4 times their measured conductivities, but Cr₂O₃ at 3.4 times.", "The strongest bonds set the cubic forces' share, which says little of a loosely held atom.", "The carriers' medians are weighted by the heat that each mode carries, and that of the free path needn't be the product of the other two. These medians follow whichever modes still carry the heat, so more scattering can raise them.", "Branches are counted from the lowest at each wavevector.", "The phonons' mesh has 245 wavevectors, and a listed mode's share of the heat is that of all its equivalent wavevectors together. The modes nearest Γ also stand for the longer waves that the mesh misses, so their shares, and those of the lowest frequencies, depend on the mesh.", "Tunnelling between branches is in the conductivity, and is left out of the shares of the heat and of the medians.", "An element's sites are numbered in the order in which the structure lists them.", "The heat capacity and the diffusivity too are the vibrations' alone.", "Wavevectors q are in the reciprocal axes of the conventional cell.", "The remaining notes are on the crystal's structure and ground state.", "r²SCAN+U can choose the wrong magnetic order, or give one to a crystal that really has none."], "values": {"conductivity_W_per_m_K": 7.8, "conductivity_by_axis_W_per_m_K": {"a": 8.8, "b": 8.8, "c": 5.8}, "isotopically_pure_conductivity_W_per_m_K": 7.9, "conductivity_in_100_nm_grains_W_per_m_K": 5.0, "conductivity_by_axis_within_one_100_nm_grain_W_per_m_K": {"a": 5.9, "b": 5.9, "c": 3.3}, "frequency_below_which_heat_is_carried_in_100_nm_grains_cm-1": {"50%": 82, "90%": 255}, "percent_of_heat_by_the_lowest_three_branches_in_100_nm_grains": 57, "lattice_thermal_diffusivity_mm2_per_s": 2.6, "isochoric_heat_capacity_MJ_per_m3_K": 2.96, "heat_carriers": {"median_free_path_nm": 50, "median_speed_km_per_s": 3.7, "median_lifetime_ps": 10, "percent_of_heat_capacity_that_carries_half_the_heat": 0.6}, "frequency_below_which_heat_is_carried_cm-1": {"50%": 75, "90%": 203}, "percent_of_heat_by_frequency_cm-1": {"0 to 50": 27, "50 to 100": 49, "100 to 150": 11, "150 to 200": 3, "200 to 250": 3, "250 to 300": 3, "over 300": 5}, "percent_of_heat_by_branch": {"1": 23, "2": 26, "3": 19, "4": 11, "5": 6, "6": 1, "7 to 78": 14}, "modes_that_carry_the_most_heat": [{"branch": 3, "at": "q = (1/7, 0, 0)", "equivalent_wavevectors": 6, "frequency_cm-1": 75, "speed_km_per_s": 7.3, "lifetime_ps": 21, "percent_of_heat": 11.2}, {"branch": 1, "at": "q = (1/7, 0, 1/5)", "equivalent_wavevectors": 12, "frequency_cm-1": 43, "speed_km_per_s": 3.8, "lifetime_ps": 33, "percent_of_heat": 7.7}, {"branch": 4, "at": "q = (1/7, 0, 1/5)", "equivalent_wavevectors": 12, "frequency_cm-1": 82, "speed_km_per_s": 6.8, "lifetime_ps": 9.8, "percent_of_heat": 7.2}, {"branch": 2, "at": "q = (1/7, 0, 0)", "equivalent_wavevectors": 6, "frequency_cm-1": 40, "speed_km_per_s": 4.0, "lifetime_ps": 40, "percent_of_heat": 6.5}, {"branch": 3, "at": "q = (0, 0, 1/5)", "equivalent_wavevectors": 2, "frequency_cm-1": 46, "speed_km_per_s": 6.3, "lifetime_ps": 47, "percent_of_heat": 4.7}, {"branch": 2, "at": "q = (1/7, 0, 1/5)", "equivalent_wavevectors": 12, "frequency_cm-1": 44, "speed_km_per_s": 3.8, "lifetime_ps": 19, "percent_of_heat": 4.4}, {"branch": 2, "at": "q = (1/7, 0, 2/5)", "equivalent_wavevectors": 12, "frequency_cm-1": 64, "speed_km_per_s": 3.6, "lifetime_ps": 21, "percent_of_heat": 3.4}, {"branch": 2, "at": "q = (1/7, 1/7, 1/5)", "equivalent_wavevectors": 12, "frequency_cm-1": 72, "speed_km_per_s": 3.8, "lifetime_ps": 13, "percent_of_heat": 2.5}], "heat_capacity_weighted_anharmonic_linewidth_percent_of_frequency": 1.8, "cubic_forces_at_classical_thermal_displacements_percent_of_harmonic": 15, "four_phonon_percent_of_heat_carrying_phonons_scattering": 5, "tunnelling_percent_of_conductivity": 6}, "structure": {"cell": {"a": 5.782, "c": 9.327}, "sites": [["Zn", "2b", "1/3", "2/3", 0], ["Zn", "2b", "1/3", "2/3", 0.3973], ["Cr", "6c", 0.1626, 0.8374, 0.6811], ["O", "2a", 0, 0, 0.0719], ["O", "2b", "1/3", "2/3", 0.7913], ["O", "6c", 0.1623, 0.8377, 0.2759], ["O", "6c", 0.4813, 0.5187, 0.5617]], "relaxed_in": "r²SCAN+U (U = 1 eV on Cr)", "starting_structure": "a calculated one from the Materials Project"}, "ground_state": {"method": "r²SCAN+U", "program": "dft", "energy_above_hull_meV_per_atom": 71, "magnetic_order": "ferromagnetic"}, "notes_on_the_results": {"notes": ["The conductivity would be 5% higher without four-phonon scattering, and unchanged in the relaxation-time approximation.", "Our own correction for the longest sound waves, which phono3py's mesh samples poorly, gives 17% of the conductivity.", "The grains' walls are taken to scatter every phonon. The conductivity in grains includes 0.49 W/(m K) of tunnelling, which was calculated again with the walls' scattering added to the modes' widths. The values by axis within one grain include tunnelling.", "Tunnelling isn't calculated again for the mean values without four-phonon scattering and with one isotope of each element, but is held at 0.48 W/(m K).", "By the fitted force constants, the lowest optical mode at Γ is 76 cm⁻¹, moving the atoms mostly perpendicular to c, with 51% of its kinetic energy on Cr, 31% on O (12% on O3) and 18% on Zn (13% on Zn1); and the lowest mode of the waves that double the cell, at A, is 47 cm⁻¹, moving the atoms mostly perpendicular to c, with 41% of its kinetic energy on Cr, 30% on Zn (15% on Zn1 and 15% on Zn2) and 30% on O (12% on O3 and 11% on O4). A mode can be low because its atoms are heavy, so these shares needn't show which atom is held most loosely.", "A separate calculation of its harmonic spectrum, by frozen waves, found no imaginary mode at its own wavevectors.", "The remaining notes are on the crystal's structure and ground state.", "In our tests on oxides of tetravalent or pentavalent Cr, so narrow a gap in r²SCAN with a U was typically a quarter of HSE06's. So it may be several times too narrow, though the only one that we could set against measurement was too wide."]}, "run_times": {"this_property": ["Drawing of randomly displaced supercells: 3 s on 4 vCPUs (AMD EPYC).", "r²SCAN+U single point, 58 runs (spin-polarised): from 78 s (78 atoms, 3×3×3 k-mesh) to 21 min (130 atoms, 30 k-points) on 16 vCPUs, summing to 5.5 h.", "PBEsol+U single point, 7 runs (26 atoms, spin-polarised): from 12 s (48 k-points) to 38 s (196 k-points) on 4 vCPUs (AMD EPYC), summing to 2.8 min.", "PBEsol+U search for the lowest filling of the orbitals (26 atoms, 18 k-points, spin-polarised, light settings): 67 s on 4 vCPUs (AMD EPYC).", "PBEsol+U relaxation (26 atoms, 100 k-points, spin-polarised, 5 steps): 18 s on 16 vCPUs (AMD EPYC).", "PBEsol+U single point with band energies, 2 runs (26 atoms, 196 k-points, spin-polarised): 16 s (bands at 23 k-points) and 33 s (bands at 62 k-points) on 16 vCPUs (AMD EPYC).", "PBEsol+U DFPT permittivity and Born charges with their ground state (26 atoms, 196 k-points, further k-points of its own for the field's response, spin-polarised): 1.8 min on 16 vCPUs (AMD EPYC).", "phono3py and FourPhonon, phonon Boltzmann transport with three-phonon scattering and randomly sampled four-phonon processes, after a fit of force constants to given forces (26 atoms, 245 three-phonon q-points): 5.1 min on 16 vCPUs (AMD EPYC).", "Together these used 90 vCPU-hours."]}}